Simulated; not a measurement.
{"formula": "Ba3CaRu2O9", "space_group": "P-3m1", "property": "thermal expansion", "method": {"name": "the quasi-harmonic approximation to first order (Grüneisen's relation), by finite displacements in r²SCAN", "program": "The DFT code for the forces and stresses, with our own scripts for the phonons and their sums", "known_error": "In our test of r²SCAN on 31 insulators without moments, mostly simple and all bonded in three dimensions, the mean coefficient near 300 K was typically 9% from the measured one, and nine in ten were within 20%, while the seven whose axes were compared, all uniaxial, were typically 1 × 10⁻⁶/K off along an axis and 4 at worst, which a crystal that expands more may exceed."}, "notes": ["The phonons are frozen waves at 2 special wavevectors, in supercells of up to 60 atoms, with the crystal pulled and pushed by up to 0.8%.", "The modes and the stiffness are kept as at 0 K, so above 300 K a real crystal's coefficient usually rises further than these do.", "The full quasi-harmonic approximation, which lets the crystal soften as it swells, tends to overshoot in insulators. Here the full approximation takes each frequency as a straight line in the strain. In our test on seven cubic crystals, a fifth to a third of its rise over the first-order value came from that simplification.", "The listed modes are at the volume of 0 K, and their Grüneisen parameters are for pressure from all sides. A single mode's is less sure than a group's, above all at a low frequency.", "Left out are defects, melting and other changes of phase, and any anharmonicity beyond the modes' shift with strain.", "The spins are held in their order of 0 K at every temperature, so the change of volume as that order is lost, as in Invar, is left out too, as is their heat capacity.", "Heat's excitation of an ion's low-lying d or f levels isn't calculated, so where such levels are unequally filled the axes can be far off.", "A mean coefficient is over the directions, and at one temperature unless a range is named. The bulk moduli are Reuss's bound. Those at 0 and 300 K are the static lattice's at those temperatures' volumes, so they have only the softening that comes from swelling. The modes are grouped by frequency, and their Grüneisen parameters are weighted by heat capacity. Those, the thermal pressures and any compliances are at the volume of 0 K with zero-point motion, and the mean coefficient is the thermal pressure over three times the modulus there.", "Wavevectors q are in the reciprocal axes of the conventional cell.", "The remaining notes are on the crystal's structure and ground state.", "r²SCAN can choose the wrong magnetic order, or give one to a crystal that really has none."], "caution": "The crystal's structure or ground state is in some doubt; see the notes after the results.", "structure": {"cell": {"a": 5.814, "c": 7.162}, "sites": [["Ba", "1a", 0, 0, 0], ["Ba", "2d", "1/3", "2/3", 0.3287], ["Ca", "1b", 0, 0, 0.5], ["Ru", "2d", "1/3", "2/3", 0.838], ["O", "3e", 0.5, 0, 0], ["O", "6i", 0.1794, 0.8206, 0.687]], "relaxed_in": "r²SCAN", "starting_structure": "a calculated one from the Materials Project"}, "values": {"mean_linear_expansion_at_300_K_1e-6_per_K": 10.3, "expansion_by_axis_at_300_K_1e-6_per_K": {"a": 10.3, "b": 10.3, "c": 10.3}, "thermal_pressure_by_axis_at_300_K_MPa_per_K": {"a": 4.0, "b": 4.0, "c": 3.8}, "compliances_at_0_K_per_TPa": {"S11 + S12": 3.98, "S13": -1.55, "S33": 6.06}, "mean_linear_expansion_by_temperature_1e-6_per_K": {"100 K": 5.8, "200 K": 8.8, "300 K": 10.3, "400 K": 11.0, "500 K": 11.4, "700 K": 11.8, "1000 K": 12.0, "1300 K": 12.1}, "mean_linear_expansion_from_300_to_1000_K_1e-6_per_K": 11.6, "fully_quasi_harmonic_expansion_at_300_K_1e-6_per_K": 10.9, "mean_gruneisen_parameter_at_300_K": 1.64, "mean_frequency_by_third_of_the_modes_cm-1": {"lowest": 110, "middle": 272, "highest": 525}, "gruneisen_parameter_by_third_of_the_modes": {"lowest": 2.1, "middle": 1.3, "highest": 1.3}, "part_of_mean_expansion_by_third_of_the_modes_1e-6_per_K": {"lowest": 5.4, "middle": 2.9, "highest": 2.0}, "thermal_pressure_at_300_K_MPa_per_K": 3.9, "zero_point_swelling_percent_of_volume": 0.71, "volume_at_300_K_Å3_per_atom": 14.16, "density_at_300_K_g_per_cm3": 6.24, "static_bulk_modulus_GPa": 132, "bulk_modulus_at_0_K_GPa": 128, "bulk_modulus_at_300_K_GPa": 124, "heat_capacity_at_constant_pressure_at_300_K_J_per_K_mol_atoms": 20.7, "specific_heat_at_300_K_J_per_g_K": 0.389, "calculated_wavevectors": [{"at": "q = (0, 0, 1/4)", "percent_of_zone": 25.0, "modes_as_cm-1_and_gruneisen_parameter": [[40, 2.0], [40, 2.0], [61, 3.3], [87, 2.3], [87, 2.3], [96, 2.2], [106, 2.1], [106, 2.1], [108, 1.9], [109, 1.3], [115, 1.4], [115, 1.4], [130, 2.6], [130, 2.6], [143, 2.0], [160, 2.4], [160, 2.4], [192, 0.75], [215, 1.45], [260, 1.3], [260, 1.3], [289, 1.16], [289, 1.16], [294, 1.46], [294, 1.46], [296, 1.18], [313, 1.46], [337, 2.25], [337, 2.25], [352, 0.61], [352, 0.61], [371, 0.78], [371, 0.78], [376, 0.73], [407, 0.65], [416, 0.67], [479, 2.68], [479, 2.68], [602, 1.47], [602, 1.47], [615, 1.4], [615, 1.4], [640, 1.7], [751, 1.09], [772, 1.02]]}, {"at": "q = (1/2, 0, 1/4)", "percent_of_zone": 75.0, "modes_as_cm-1_and_gruneisen_parameter": [[78, 2.9], [81, 3.1], [84, 2.5], [87, 2.5], [88, 2.0], [94, 2.6], [95, 2.3], [102, 1.8], [116, 1.7], [126, 1.7], [134, 1.2], [142, 1.8], [152, 1.5], [161, 2.5], [176, 1.66], [188, 1.08], [200, 1.64], [217, 0.98], [218, 1.41], [233, 1.13], [238, 0.88], [271, 1.98], [274, 1.92], [282, 1.76], [301, 1.11], [319, 0.97], [328, 0.82], [328, 1.83], [336, 0.9], [348, 1.08], [358, 0.73], [370, 0.85], [376, 0.69], [408, 0.81], [417, 0.73], [428, 0.91], [475, 2.77], [499, 2.73], [532, 2.27], [605, 1.46], [615, 1.39], [629, 1.28], [707, 1.14], [721, 1.16], [746, 1.05]]}]}, "measured": ["Measured on Ba3CaRu2O9 (P63/mmc): volume 14.60 Å³/atom (diffraction).", "Measured on Ba3CaRu2O9 (P63/mmc): volume 14.64 Å³/atom (diffraction)."], "ground_state": {"method": "r²SCAN", "program": "dft", "energy_above_hull_meV_per_atom": 0, "magnetic_order": "antiferromagnetic"}, "notes_on_the_results": {"notes": ["As a check, a set that samples the zone more coarsely (one special wavevector, in a supercell of 30 atoms) gives a mean coefficient of 10.3 × 10⁻⁶/K and a mean Grüneisen parameter of 1.65, both at 300 K. Along an axis the two sets' coefficients differ by up to 0.1 × 10⁻⁶/K. Both sets were chosen by the learned potential PET-OMat, which gives 15.9 × 10⁻⁶/K for the mean coefficient at 300 K, on a structure that the potential relaxed and DFT didn't.", "In the coarser set of wavevectors, the Grüneisen parameters of the groups of modes differ by up to 0.07, and their mean frequencies by up to 5%.", "No mode at these wavevectors has a negative Grüneisen parameter.", "In DFT the crystal has no imaginary mode at the wavevectors that were calculated for these numbers, near the volume that zero-point motion gives it. It is stable throughout the zone in the learned potential PET-OMat, on a structure that the potential relaxed and DFT didn't.", "A separate calculation of its harmonic spectrum, by frozen waves, found no imaginary mode at its own wavevectors.", "The remaining notes are on the crystal's structure and ground state.", "Without a U, the gap in r²SCAN of a compound with moments on an open d shell can be several times too narrow.", "The ground state leaves out spin–orbit coupling, which is strong on Ru, and can change or remove the moments, and with them the order and any gap."]}, "run_times": {"this_property": ["The learned potential PET-OMat, relaxation, and quasi-harmonic phonons in supercells (15-atom unit cell): 1.7 min on 4 vCPUs (AMD EPYC).", "r²SCAN single point, 18 runs (15 atoms, 135 k-points, spin-polarised): 22 to 52 s each on 4 vCPUs, summing to 12 min.", "r²SCAN single point, 136 runs (spin-polarised): from 24 s (30 atoms, 64 k-points) to 3.8 min (60 atoms, 36 k-points) on 16 vCPUs, summing to 4.1 h.", "Together these used 66 vCPU-hours."]}}